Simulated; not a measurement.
{"formula": "Mg2B24C", "space_group": "P-4n2", "property": "point defect", "of": {"defect": "P on C's site"}, "method": {"name": "r²SCAN supercell at one k-point, searched from several starting structures in PBEsol, corrected for its size, and set against HSE06's band edges", "program": "VASP 6.6.1, with our DFT code for the band edges and the permittivity, and pydefect 0.10.1 for the correction", "known_error": "Twenty donors' levels were 0.15 eV from measured ones on average, but the seven deeper than 0.1 eV were 0.4 off and the worst 1.4; formation energies were 0.5 eV off for Schottky and Frenkel pairs, nearly all in halides, and a like calculation of neutral oxygen vacancies was 0.8 eV off."}, "notes": ["Charges from +1 to −1 were calculated, in a supercell of 108 atoms whose images lie 10.2 Å apart. There, at one mean-value k-point, away from Γ, VASP relaxed seven defect structures with PBEsol, and then, with r²SCAN, the best at each charge that the defect held. A relaxation stops, often at its first step in the second functional, once it is predicted to gain under 4 meV more in the first or 8 meV in the second, and that gain is counted. One that runs out of steps may have up to 50 meV left. The size correction (after Kumagai and Oba) uses a static permittivity of 10.2.", "The remaining notes are on the crystal's structure and ground state.", "The gap in r²SCAN is typically 20 to 30% too narrow, by our tests."], "caution": "Some of these results are doubtful; see the notes after them.", "values": {"host_band_gap_eV": 3.39, "stable_charges": [1, 0], "transition_levels": [{"charges": "+1/0", "above_valence_band_eV": 3.33, "below_conduction_band_eV": 0.06, "kind": "shallow donor"}], "formation_energy_with_fermi_level_at_valence_band_top_eV": {"+1": -0.44, "0": 2.9}, "formation_energy_with_fermi_level_in_mid_gap_eV": 1.26, "growth_for_these_energies": {"favours_the_defect": "most", "chemical_potentials_from_elements_at_0_K_eV": {"P": -2.21, "C": -1.56}, "in_equilibrium_with": ["solid Mg₂B₂₅ (structure by analogy)", "solid MgB₇ from the Materials Project", "solid B₆P from the Materials Project"]}}, "structure": {"cell": {"a": 8.947, "c": 5.077}, "sites": [["Mg", "2a", 0, 0, 0], ["Mg", "2c", 0, 0.5, 0.25], ["B", "8i", 0.0778, 0.2407, 0.9153], ["B", "8i", 0.0797, 0.3252, 0.5985], ["B", "8i", 0.0926, 0.7692, 0.0874], ["B", "8i", 0.0985, 0.6938, 0.4164], ["B", "8i", 0.116, 0.1283, 0.6245], ["B", "8i", 0.2354, 0.2514, 0.4149], ["C", "2b", 0, 0, 0.5]], "relaxed_in": "r²SCAN", "starting_structure": "a calculated one from the Materials Project"}, "ground_state": {"method": "r²SCAN", "program": "our DFT code", "energy_above_hull_meV_per_atom": 0, "magnetic_order": "none"}, "notes_on_the_results": {"notes": ["Aligned by the mean electrostatic potential, HSE06's valence-band top lies 0.50 eV below r²SCAN's, and its conduction-band bottom 0.15 eV above r²SCAN's, whose gap is 2.74 eV with the supercell's settings. Unless it is said below, a deep level stays put while those edges move, so its depth changes by that edge's shift.", "The level (+1/0) is shallow: no deeper state of its electron was found by a search that began in PBEsol, and a hydrogen-like model with a calculated band mass of 0.42 free-electron masses binds it by roughly 0.056 eV.", "At a charge of +1, it has 4 B at 1.86 Å, where C had 4 B at 1.67 Å.", "At a charge of −1 the extra electrons spread widely from each of the search's usual starting structures that settled in PBEsol, whose conduction band lies too low. So three distorted starting structures were relaxed again at a k-point where that band lies 0.30 eV higher. None gave a settled structure with those electrons localised in the gap. A DX centre isn't ruled out.", "With the Fermi level less than 0.44 eV above the valence-band top its energy is below zero, so it would form until it had pushed the Fermi level back.", "Only the nearest neighbours are listed, so longer bonds may be left out. HSE06 often makes so wide a gap too narrow, by a few tenths of an eV or, in the widest, by over 2 eV, so levels may lie further from one edge or both than is given, and one just inside the true gap may be missed. The edges' error also passes into the formation energies of charged states, and of those with a shallow or localised carrier."]}, "run_times": {"this_property": ["Our DFT code, r²SCAN single point (54 atoms, 24 k-points): 19 s on 4 vCPUs (AMD EPYC).", "Our DFT code, HSE06 single point with band energies (54 atoms, 45 k-points, bands at 1 k-point): 2.7 min on 16 vCPUs (AMD EPYC).", "Our DFT code, r²SCAN single point with band energies (54 atoms, 54 k-points, bands at 4 k-points): 11 s on 16 vCPUs (AMD EPYC).", "Our DFT code, r²SCAN DFPT Γ-point phonons, permittivity and Born charges with their ground state (54 atoms, 54 k-points, further k-points of its own for the field's response): 3.8 min on 16 vCPUs (AMD EPYC).", "pydefect, finite-size charge corrections, 6 runs: 2 to 3 s each on 4 vCPUs (AMD EPYC), summing to 16 s.", "Its runs, timed or not, include those on the perfect crystal, and any on an element, but not those behind its hull of competing phases."]}}